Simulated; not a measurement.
{"subject": "Segregation of Mo in place of Cu to the (101)[010] symmetric tilt boundary of CuAl2 (θ phase)", "series": ["Guests in place of Cu at the (101)[010] symmetric tilt boundary of CuAl2 (θ phase), in which the guest changes", "Mo in place of Cu at the grain boundaries of CuAl2 (θ phase), in which the boundary changes"], "method": "Plane-wave PAW r²SCAN, at a cutoff of 450 eV, with no spin–orbit coupling, zero-point energy or entropy. The periodic cell has 168 sites and one guest for every 0.92 nm² of the boundary, 9.8 Å from its images. Its size is fixed, and its second boundary, whose atoms are held, is 13.3 Å away. The learned potential PET-MAD proposed forms at the boundary from 24 starts. r²SCAN relaxed 4 of those forms, mostly the likeliest to be lowest. The perfect crystal, in a cell of 96 sites, was searched likewise. Throughout, the perfect crystal included, the guest replaces one Cu atom. It may prefer another sort of site, which isn't compared here. A guest beside a vacancy wasn't tried, and a large one may lie lower there. Relaxations ran to 0.015 eV/Å, looser than the program's default, on 4 k-points with a Gaussian smearing of 0.25 eV. Each energy is a single point on 23 k-points, at a smearing of 0.15 eV, with a search for lower electronic states, extrapolated to no smearing. In those the program solves a few k-points and interpolates to the rest, which isn't its default, and the search's trials take a coarser mesh. The other cells' meshes are about as dense. The other methods are such single points on r²SCAN's lowest structures, scaled to their own volume of CuAl2: PBEsol (360 eV, lengths × 1.0011) and RPBE (360 eV, lengths × 1.0199). Neighbours are an element's atoms up to 1.25 times as far as its nearest. A segregation energy is a form's energy less that of the guest's lowest form in the perfect crystal, so a negative one means that the boundary binds it. Whether the guest would dissolve or precipitate isn't tested.", "known_errors": "In our tests on 6 cases in conducting compounds, twice the area moved the lowest segregation energy by 0.03 eV on average (3% of the mean size, and at most 0.05 eV), and the change in the work of separation by 0.02 eV on average (2% of the mean size, and at most 0.03 eV). Harder searches on other potentials found a form over 0.05 eV lower, in the bulk or at the boundary, in 1 of 20 random cases, and on the faces in 1 of 20. The wider cells were of NiAl, RuAl and TiN, the searches were in those, ZrN and TaN, and neither had a silicide or an antisite.", "lab_check": "Too few measurements could be compared to pass or fail our segregation energies in conducting compounds. Against the only one, a loosely measured free energy in NiAl, r²SCAN bound the guest too strongly, by 438% of the measured size.", "clean_boundary": {"method": "r²SCAN", "crystal": "θ phase", "disorientation_deg": 77.37, "energy_J_m2": 0.232, "excess_volume_A": 0.16, "work_of_separation_J_m2": 2.21, "roomiest_hole_radius_A": 1.97, "roomiest_hole_radius_in_the_bulk_A": 1.85, "repeat_in_coincidence_cells": 1, "found_by": "A search of 2,770 trials on interatomic potentials, ranked by the learned PET-MAD, varied the grains' slide, the boundary's number of atoms and its repeat, at the crystal's composition. r²SCAN relaxed the lowest candidates, and this is the lowest of those that ended soundly, or the simplest that ties with it. Another form lies within 3% of its energy."}, "doubts": ["Some of these results are doubtful; see the notes after them."], "in_the_perfect_crystal": [{"form": "in place of Cu", "r²SCAN": {"site_without_the_guest": {"neighbours": "2 Cu at a mean 2.40 Å and 8 Al at a mean 2.56 Å", "Voronoi_volume_A3": 12.1}, "guest_to_neighbours_A": {"Cu": [2.47, 2.47], "Al": [2.6, 2.6, 2.6, 2.6, 2.6, 2.6, 2.61, 2.61]}, "guest_Voronoi_volume_A3": 12.9, "largest_move_of_the_host_A": 0.07, "guest_Bader_charge_e": -2.97}}], "at_the_boundary": [{"form": "off its site, 1.3 Å from the plane, with one Cu site left empty 3.0 Å away", "such_places_per_nm2": 8.67, "r²SCAN": {"site_without_the_guest": {"neighbours": "8 Al at a mean 2.57 Å and 2 Cu at a mean 2.45 Å", "Voronoi_volume_A3": 12.4}, "guest_off_that_site_A": 3.03, "guest_to_neighbours_A": {"Al": [2.51, 2.52, 2.63, 2.68, 2.73, 2.73, 2.76, 2.83], "Cu": [3.0, 3.01, 3.19, 3.23, 3.41, 3.56]}, "guest_Voronoi_volume_A3": 15.2, "largest_move_of_the_host_A": 1.19, "guest_Bader_charge_e": -2.08, "segregation_energy_eV": -0.26}}, {"form": "in place of Cu, on the plane", "such_places_per_nm2": 4.34, "r²SCAN": {"site_without_the_guest": {"neighbours": "8 Al at a mean 2.57 Å and 2 Cu at a mean 2.49 Å", "Voronoi_volume_A3": 12.6}, "guest_to_neighbours_A": {"Al": [2.52, 2.54, 2.58, 2.6, 2.6, 2.65, 2.67, 2.68], "Cu": [2.57, 2.57]}, "guest_Voronoi_volume_A3": 13.3, "largest_move_of_the_host_A": 0.29, "guest_Bader_charge_e": -2.9, "segregation_energy_eV": -0.17}}], "lowest_form": {"segregation_energy_eV": {"r²SCAN": -0.26}, "agreement": "In r²SCAN the boundary binds the guest."}, "cohesion": {"method": "The cell is parted at the weakest cut that was found for the clean boundary (others may be as weak) by 13 Å of vacuum, with a dipole correction, and relaxed. The change in the work of separation is the guest's energy on the faces less that in its lowest form at the boundary (Rice and Wang's measure), so a positive one strengthens it and a negative one embrittles it. This is ideal brittle parting, with no plasticity, and it matters only as far as the guest gathers there. r²SCAN relaxed 5 of the potential's forms on the faces.", "lab_check": "Too few measurements could be compared to pass or fail our changes to cohesion in conducting compounds. r²SCAN had the right sign for 0 of 2 guests that mechanical tests find to strengthen NiAl's boundaries, or for 2 of 2 with the guest left where the cut finds it. No other compound was checked.", "doubts": ["Some of these results are doubtful; see the notes after them."], "with_the_guest_in_its_lowest_form_on_or_just_under_either_face": {"form": "1.4 Å beneath the outermost plane of a face that ends in Al and Cu, with one Cu site left empty 2.7 Å away", "r²SCAN": {"site_without_the_guest": {"neighbours": "2 Cu at a mean 2.46 Å and 8 Al at a mean 2.54 Å", "Voronoi_volume_A3": 12.2}, "guest_off_that_site_A": 2.74, "guest_to_neighbours_A": {"Al": [2.57, 2.6, 2.69, 2.71, 2.71, 2.72, 2.83, 2.86], "Cu": [2.82, 2.83, 3.06, 3.48]}, "guest_Voronoi_volume_A3": 16.2, "largest_move_of_the_host_A": 1.7, "guest_Bader_charge_e": -1.56, "change_in_work_function_eV": -0.18, "segregation_energy_eV": -0.17}, "change_in_work_of_separation_eV_per_guest": {"r²SCAN": 0.09}, "at_this_coverage": {"r²SCAN": {"J_m2": 0.02, "percent_of_the_clean_work": 0.7}}, "agreement": "In r²SCAN it raises the work of separation of the boundary."}, "with_the_guest_left_where_that_cut_finds_it": "the same form", "notes_on_the_results": {"doubts": ["A form that counts on the faces moves three or more of the host's atoms by over 0.6 Å in this narrow cell, so its energy may depend on the coverage. "]}}, "structure": {"about": "The lowest form at the boundary, relaxed in r²SCAN, in Å, from the guest outwards. The boundary is normal to z.", "cell": [[9.002, -3.842, 0.0], [6.001, 7.685, 0.0], [0.0, 0.0, 26.559]], "atoms": "Mo 0.00 0.00 0.00; Al -1.01 -0.65 2.20; Al 1.80 1.72 -0.40; Al -0.88 -0.65 -2.40; Al 1.04 -2.18 -1.15; Al -0.81 2.26 1.30; Al -1.90 -1.95 -0.26; Al -2.01 1.56 -1.06; Al 2.06 -1.43 1.31; Cu 0.15 1.67 -2.48; Cu -0.02 -2.73 1.25; Cu 3.08 -0.52 -0.65; Cu -2.86 0.83 1.25; Al 1.08 0.90 2.92; Cu 0.05 3.34 -0.71; Cu 3.13 0.96 1.41; Al 2.15 0.19 -2.90; Al 1.99 3.34 1.85; Cu -2.87 -2.10 -2.54; Al 0.97 -2.11 3.72; Cu 0.14 0.20 -4.46; Cu 0.19 -4.47 -0.61; Al -4.11 -1.33 1.32; Cu 3.13 -2.14 -2.51; Al -2.08 1.75 3.67; Cu 3.12 -0.60 3.31; Al 2.18 3.30 -2.35; Cu -3.08 -0.57 3.39; Cu -0.01 3.26 3.33; Al -0.87 -3.63 -2.82; Al 4.23 1.69 -1.15; Al -2.08 -2.96 3.06; Al 1.07 -2.17 -4.09; Al -1.91 1.66 -4.08; Al -3.86 0.17 -2.85; Cu -0.01 4.78 1.31; Al -4.93 0.92 -0.26; Al 1.92 -4.44 1.37; Al -0.82 4.02 -2.92; Al -0.96 -0.63 4.91; Al -2.06 4.63 -0.19; Al 5.05 -0.72 1.36; Al -1.95 -1.31 -4.82; Al -4.84 -2.13 -1.05; Cu 0.04 1.70 5.16; Cu 0.05 -4.39 3.22; Al 2.22 -4.51 -2.18; Al 1.07 2.51 -4.76; Al 4.65 2.87 1.23; Al 5.16 -0.68 -2.18; Al 4.01 1.75 3.66; Al -2.07 4.72 2.86; Al -5.06 0.86 2.92; Al 2.09 0.22 5.52; Al 4.10 1.68 -4.11; Al 2.07 3.20 4.85; Al 2.17 0.16 -5.96; Cu 3.04 -2.12 5.17; Al 4.08 -1.31 -4.72; Cu -2.99 -2.12 5.23; Cu -2.86 -3.64 -4.46; Cu 0.11 -1.33 -6.31; Cu 3.11 -3.65 -4.40; Al -5.08 -2.14 3.71; Al -0.93 -3.63 5.51; Al -4.90 -2.15 -4.09; Al -0.86 1.02 -6.64; Al -3.93 0.24 5.57; Al 2.06 -4.45 4.82; Cu 6.19 1.70 -2.53; Al -0.94 4.08 5.50; Al 5.09 -0.60 4.83; Cu 0.04 0.21 7.04; Al -0.84 -3.67 -5.96; Al -3.85 0.19 -5.93; Al 1.07 -5.15 -4.74; Al 1.00 -2.13 6.70; Al -1.99 1.72 6.70; Al -0.84 4.01 -5.94; Cu -2.90 2.53 -6.28; Cu 3.10 2.51 -6.30; Al 2.15 -2.82 -6.62; Cu 6.13 0.17 -4.39; Al -2.02 -1.29 7.43; Al 0.99 2.55 7.39; Al 4.01 1.72 6.69; Cu 6.05 1.74 5.13; Al -1.95 -1.31 -7.82; Al -3.86 -2.82 -6.64; Al 1.05 2.53 -7.82; Al 5.16 1.02 -6.62; Cu -2.97 -3.64 7.05; Cu 3.03 -3.63 7.04; Al 4.01 -1.29 7.37; Al 1.05 -0.47 -8.49; Cu 0.09 -2.82 -8.18; Al -5.03 -2.15 6.72; Cu -5.90 -1.32 -6.28; Cu -2.91 1.04 -8.16; Cu 3.09 1.03 -8.17; Al 2.08 0.21 8.56; Al 4.05 -1.32 -7.80; Cu 0.05 -1.30 8.90; Al 1.01 -5.13 7.35; Cu 6.04 0.22 7.02; Al -1.95 3.37 -8.48; Al -0.91 1.05 9.23; Al -0.91 -3.64 8.56; Al 1.05 -5.15 -7.80; Al -3.93 0.22 8.57; Al -0.92 4.06 8.55; Cu 0.08 4.88 -8.17; Al -0.82 1.04 -9.62; Cu -2.95 2.56 8.90; Cu 3.05 2.54 8.91; Al -4.95 -0.47 -8.47; Al 2.09 -2.79 9.24; Al 4.05 3.37 -8.49; Al 2.19 -2.81 -9.62; Al -3.92 -2.80 9.25; Cu -2.96 -0.50 -10.02; Cu 3.04 -0.50 -10.02; Cu 0.04 3.35 -10.02; Al 5.10 1.06 9.23; Al -0.86 -1.94 -10.41; Al -1.99 -1.30 10.42; Al -3.82 -2.81 -9.61; Al 1.01 2.54 10.42; Al 2.14 1.90 -10.41; Cu -5.96 -1.29 8.91; Cu 0.04 -4.34 -10.02; Al 5.19 1.03 -9.62; Cu 0.05 -2.80 10.78; Al 1.02 -0.47 11.10; Cu -2.94 1.05 10.78; Al 4.01 -1.30 10.42; Cu 3.06 1.04 10.78; Al -3.86 1.90 -10.41; Al 1.01 -5.15 10.42; Al -1.97 3.38 11.10; Cu 0.05 4.89 10.78; Al 1.15 -0.45 -11.98; Cu 0.11 1.80 -11.98; Al -1.92 0.42 -11.98; Al -4.98 -0.46 11.10; Al 4.02 3.37 11.10; Al -0.84 1.04 12.22; Cu -2.89 -2.04 -11.98; Al 1.08 -3.42 -11.98; Cu 3.12 -2.04 -11.98; Al -1.85 3.39 -11.98; Al -6.86 -1.94 -10.41; Al 4.08 0.42 -11.98; Al 2.16 -2.80 12.22; Al 1.08 4.26 -11.98; Al -1.85 -4.29 -11.98; Al -4.85 -0.45 -11.98; Cu -2.96 -0.50 12.63; Cu 3.04 -0.50 12.63; Cu 0.04 3.35 12.63; Al -3.84 -2.80 12.22; Al -0.86 -1.94 13.01; Al 5.16 1.04 12.22; Al 2.14 1.90 13.01; Cu 0.04 -4.34 12.63; Cu 6.12 1.80 -11.98; Al -3.86 1.90 13.01; Al -6.86 -1.94 13.01"}, "notes_on_the_results": {"doubts": ["A form that counts at the boundary moves three or more of the host's atoms by over 0.6 Å in this narrow cell, so its energy may depend on the coverage. ", "In PBEsol and RPBE, at the boundary, there's no value. Another form or spin state lies over 0.05 eV below r²SCAN's lowest there, in those methods."]}, "run_times": ["relaxations with the learned potential PET-MAD, which propose the guest's sites, 3 runs (96 to 168 atoms): 55 to 330 s each on 16 vCPUs (AMD EPYC, Intel Xeon).", "r²SCAN relaxation, 15 runs (96 to 168 atoms): 84 to 1,253 s each on 8 vCPUs (AMD EPYC, Intel Xeon).", "r²SCAN single point, with a search for lower electronic states, in the DFT code (96 atoms): 375 s on 8 vCPUs (AMD EPYC).", "r²SCAN single point, with a search for lower electronic states, in the DFT code, 7 runs (96 to 168 atoms): 24 to 45 s each on one H200.", "PBEsol stresses of the perfect crystal, for its lattice, in the DFT code (6 atoms): 51 s on 16 vCPUs (AMD EPYC).", "PBEsol single point, with a search for lower electronic states, in the DFT code, 2 runs (96 atoms): 142 to 158 s each on 8 vCPUs (AMD EPYC).", "RPBE stresses of the perfect crystal, for its lattice, in the DFT code (6 atoms): 49 s on 16 vCPUs (AMD EPYC).", "RPBE single point, with a search for lower electronic states, in the DFT code, 2 runs (96 atoms): 138 to 188 s each on 8 vCPUs (AMD EPYC).", "PBEsol single point, with a search for lower electronic states, in the DFT code, 4 runs (168 atoms): 16 to 28 s each on one H200.", "RPBE single point, with a search for lower electronic states, in the DFT code, 4 runs (168 atoms): 18 to 35 s each on one H200.", "r²SCAN relaxation, 5 runs (168 atoms): 17 to 32 s each on one H200."]}